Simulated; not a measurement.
{"formula": "GaTe", "space_group": "P-6m2", "property": "relaxed structure and formation energy", "method": {"name": "r²SCAN+rVV10", "program": "dft", "known_error": "On layered crystals in our tests, it missed measured formation enthalpies by 0.08 eV per atom and volumes by 1.9% on average. Its competing phases and elements may have used any of our builds. Put on one zero, their energies agreed within 0.13 meV per atom in nine of ten, but about one magnetic run in fifty ended in another state."}, "notes": ["A learned potential took the relaxation's first steps, and DFT finished it. No distortion of lower symmetry was looked for, except any that an order of spins or orbitals brings, so the crystal may be unstable against one.", "The values with spin–orbit coupling rest on a further run, with no atom moved. All the others leave it out.", "The hull is built from a list of measured and predicted phases of these elements, in the same method. Most of those were relaxed by a learned potential and then loosely by DFT, which in a few left the potential's cell as it was.", "A label such as Ga1 counts that element's sites, in the structure's order.", "The formation energy is relative to α-Ga and trigonal Te.", "Without spin–orbit coupling, a narrow gap in r²SCAN+rVV10 of a compound of Sb, Te, Hg or Tl can be too wide as well as too narrow."], "caution": "Some of these results are doubtful; see the notes after them.", "structure": {"cell": {"a": 4.071, "c": 16.916}, "sites": [["Ga", "2g", 0, 0, 0.0717], ["Ga", "2h", "1/3", "2/3", 0.4283], ["Te", "2g", 0, 0, 0.354], ["Te", "2i", "2/3", "1/3", 0.1461]], "relaxed_in": "r²SCAN+rVV10", "before_relaxation": {"source": "a calculated one from the Alexandria database", "space_group": "P-6m2", "cell": {"a": 4.132, "c": 18.283}, "sites": [["Ga", "2g", 0, 0, 0.0675], ["Ga", "2h", "1/3", "2/3", 0.4326], ["Te", "2g", 0, 0, 0.3629], ["Te", "2i", "2/3", "1/3", 0.1372]]}}, "values": {"formation_energy_eV_per_atom": -0.412, "energy_above_hull_meV_per_atom": 0, "cohesive_energy_eV_per_atom": 3.18, "band_gap_eV": 0.69, "gap_is_direct": false, "least_direct_gap_eV": 1.1, "density_g_per_cm3": 5.4, "volume_Å3_per_atom": 30.35, "magnetic_order": "none", "formation_energy_with_spin_orbit_eV_per_atom": -0.405, "band_gap_with_spin_orbit_eV": 0.6, "least_direct_gap_with_spin_orbit_eV": 1.01, "dimensions_of_bonding": 2, "is_polar": false, "nearest_neighbours_Å": {"Ga–Ga": 2.43, "Ga–Te": 2.67}, "neighbours": {"Ga1": "1 Ga at 2.43 Å and 3 Te at 2.67 Å [GaTe₃, with angles of 100°]", "Ga2": "1 Ga at 2.43 Å and 3 Te at 2.67 Å [GaTe₃, with angles of 100°]", "Te1": "3 Ga at 2.67 Å", "Te2": "3 Ga at 2.67 Å"}, "lowest_mixture_of_other_formulas": [{"formula": "Ga7Te10", "space_group": "R32", "share_of_atoms": 0.85, "formation_energy_eV_per_atom": -0.388, "structure_is_from": "the Materials Project"}, {"formula": "Ga", "share_of_atoms": 0.15}], "energy_above_that_mixture_meV_per_atom": -83}, "measured": ["Measured on GaTe (layered, C2/m): band gap 1.8 eV (0 K).", "Measured on GaTe (monoclinic, C2/m): density 5.44 g/cm³.", "Measured on GaTe (C2/m): formation enthalpy -78.8 kJ/mol, or -0.40835 eV/atom (298 K, calorimetry).", "Measured on GaTe (C2/m): formation enthalpy -78 kJ/mol (298 K, calorimetry).", "Measured on GaTe (P63/mmc): smallest direct gap 1.45 eV (film, optical transmission).", "Measured on GaTe (C2/m): volume 29.94 Å³/atom (diffraction)."], "notes_on_the_results": {"notes": ["With a gap as narrow as this crystal's, r²SCAN+rVV10 can put the wrong valley lowest, as it does in Ge.", "Through its 3 Te, each Ga shares corners with 6 Ga (Ga–Te–Ga 100°).", "The strongest bonds, judged by their lengths, form layers, and the shortest contact between those is Te–Te at 4.23 Å.", "Another structure of this formula, a measured one (COD 2107252) in space group C2/m, lies 4 meV per atom below the crystal, which counts as a tie, and has nearly the same volume.", "The relaxed crystal is itself among the listed phases, one built by analogy with a form of GaSe.", "No moments survive from a start with parallel spins.", "The band gap is indirect, from Γ to a point near k = (0.5, 0, 0.19). The least direct gap lies at Γ. Here k is in the reciprocal axes of the conventional cell."]}, "run_times": {"relaxation_and_ground_state": ["The learned potential PET-MAD, first guess at the structure, which DFT may not use (8 atoms): 11 s on 4 vCPUs (AMD EPYC).", "r²SCAN+rVV10 single point, 2 runs (8 atoms, 72 k-points): 8 s and 15 s (spin-polarised) on 4 vCPUs (AMD EPYC).", "r²SCAN+rVV10 relaxation (8 atoms, 98 k-points, 7 steps): 26 s on 4 vCPUs (AMD EPYC).", "r²SCAN+rVV10 relaxation (8 atoms, 243 k-points, 5 steps): 15 s on 16 vCPUs (AMD EPYC).", "r²SCAN+rVV10 single point with band energies (8 atoms, 128 k-points, bands at 79 k-points): 11 s on 16 vCPUs (AMD EPYC).", "r²SCAN+rVV10 single point with band energies, 2 runs (8 atoms, 128 k-points): 13 s (bands at 15 k-points) and 18 s (bands at 26 k-points) on 4 vCPUs (AMD EPYC).", "r²SCAN+rVV10+SOC single point with band energies (8 atoms, 72 k-points, bands at 10 k-points): 13 s on 16 vCPUs (AMD EPYC).", "Together these used 16 vCPU-minutes."]}}